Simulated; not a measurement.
{"step": "CH3F* → CH3* + F*", "face": "Al₃Ta(110)", "about": "Part of a network of reactions for the thermal atomic layer deposition of Al3Ta on itself. The slab was cut from the crystal at rev-vdW-DF2's lattice (a = 3.846, c = 8.550 Å), and is 8.1 Å thick, with its lowest 57% of atoms held and Al outermost. In rev-vdW-DF2 it had the lowest surface energy of 23 endings of 9 low-index faces that aren't polar, each in its smallest cell, at chemical potentials midway between those of the film's equilibria with its two neighbouring solids. In rev-vdW-DF2's tests of this slab with Cl, CO and an adatom, a finer k-mesh than the energies' moved an energy of adsorption by up to 0.01 eV (0.7%), a wider cell (where the site was the same) by 0.01 eV (0.6%), and more held layers by 0.04 eV (2.3%), where the percentages are of those energies' mean size.", "method": "Plane-wave PAW DFT in our DFT code. rev-vdW-DF2 made the structures and vibrations, from starts that learned potentials proposed, and r²SCAN+rVV10, optB88-vdW and RPBE are single points on those structures. optB88-vdW is close kin to rev-vdW-DF2, so their agreement shows little, and RPBE has no dispersion, so it binds large fragments too weakly. A star marks what is adsorbed. Each fragment is alone in its cell on a clean face, where a film that grows is crowded and rough. Energies are electronic, with no zero-point energy unless they say so. The slab is Al66Ta18, with its lowest 48 atoms held, in a cell of 1.40 nm² by 25 Å, with a dipole correction. Its k-mesh is 2×2 shifted for structures and 3×3 for energies, which are extrapolated from a Gaussian smearing of 0.2 eV. Each energy had a search for lower electronic states. rev-vdW-DF2's also tested for a magnet, and the other methods have spin only where it found one. Wavenumbers are with the slab held still, so by the reduced mass the stretch of a bond to one of its atoms is too low, by up to about half where that atom is much the lighter. Reactants and products are each at their lowest found, and apart, from runs that aren't among those timed here. Free molecules and solids were relaxed in rev-vdW-DF2 too, in cells and meshes of their own, and each method has one cutoff for them and the slab. Atoms count as bonded within 1.22 times the sum of their covalent radii plus 0.1 Å, and hollows of different stacking aren't told apart.", "search": "The learned potential PET-MAD began 18 scans and 40 guesses with the bonds half made, and refined the lowest, which it also tried at 24 other places. Another learned potential climbed from 32 copies of the lowest tops. DFT tried 3 of the lowest paths, and a lower one may exist. Moves between sites and conformers are taken to be faster than the step. One calculator jumped between all these structures, which is the likely cause of any warning on its trajectory's energy.", "known_errors": ["Against 15 barriers of small molecules on Ru, Rh, Ir and NiAl, derived from measurements (three are those of functionals that match molecular beams, one of them RPBE), the mean absolute error was 0.41 eV (46% of the mean size) in rev-vdW-DF2, 0.50 (55%) in r²SCAN+rVV10, 0.35 (39%) in optB88-vdW and 0.16 (18%) in RPBE. On average rev-vdW-DF2 put the 7 from the gas 0.56 eV (77%) too low, the 5 splittings on the surface 0.29 eV (31%) too low and the 3 recombinations 0.28 eV (22%) too high. In rev-vdW-DF2, 29 differences between them of over 0.2 eV (0.87 on average) were 58% off, and 86% had the right sign. So rev-vdW-DF2 missed our pass mark (0.2 eV and 25%, with differences under 50% off and 85% right in sign). RPBE met it. Trends between faces are barely tested. No measured case had a halogen, a precursor or a large ligand, or was on Mo or a silicide.", "A random 162 steps were searched again on PET-MAD alone, about three times as hard and from another seed. In rev-vdW-DF2 its top was over 0.1 eV lower (about 14% of a typical barrier) in 24, and that much higher in 11. Only 10 of the lower ones were converged saddles that lead to the products, and those were at most 0.5 eV lower.", "As a test of the program alone, VASP made r²SCAN+rVV10 single points on the same structures for 1099 steps of smaller fragments without spin. Its barriers differed from our DFT code's by a mean 0.004 eV (0.6% of their mean size), and by at most 0.03."], "outcome": "The top is a saddle that was converged on DFT's forces, with a negative curvature along its mode. DFT relaxations from its two sides gave the structures before and after it. Those could stop at 0.05 eV/Å, so either may be a shelf and no true minimum.", "top_above_the_reactants_eV": {"rev-vdW-DF2": 0.46, "r²SCAN+rVV10": 0.52, "optB88-vdW": 0.41, "RPBE": 0.52, "range": "0.11 eV, 23% of their mean size (0.11 eV without RPBE)"}, "top_above_the_free_molecule_eV": {"rev-vdW-DF2": 0.19, "r²SCAN+rVV10": 0.2, "optB88-vdW": 0.1, "RPBE": 0.58, "range": "0.48 eV, 179% of their mean size (0.10 eV without RPBE)", "signs": "agree"}, "reaction_energy_eV": {"rev-vdW-DF2": -2.19, "r²SCAN+rVV10": -2.22, "optB88-vdW": -2.29, "RPBE": -2.13, "range": "0.16 eV, 7% of their mean size (0.10 eV without RPBE)", "signs": "agree"}, "rates": {"about": "By transition-state theory, at kT/h over the highest in free energy of the top and the two sides, with no tunnelling, diffusion or count of equivalent paths. Where two fragments meet, a constant is per site, and is to be multiplied by both coverages. The adsorbate's atoms vibrate harmonically on a rigid slab, with imaginary modes and those under 50 cm⁻¹ raised to that, which understates the entropy of what is loosely bound.", "°C": [200, 300, 400], "forward": {"rev-vdW-DF2_zero_point_change_to_the_top_eV": -0.1, "rev-vdW-DF2_prefactor_over_the_top_at_300_°C_per_s": "4.6e+12", "log10_rate_constant_per_s": {"rev-vdW-DF2": [8.8, 9.5, 10.0], "r²SCAN+rVV10": [8.1, 8.9, 9.6], "optB88-vdW": [9.3, 10.0, 10.4], "RPBE": [8.1, 9.0, 9.6], "range": [1.2, 1.1, 0.8], "range_without_RPBE": [1.2, 1.1, 0.8]}}, "backward": {"rev-vdW-DF2_zero_point_change_to_the_top_eV": 0.0, "rev-vdW-DF2_prefactor_over_the_top_at_300_°C_per_s": "1.9e+13", "log10_rate_constant_per_s": {"rev-vdW-DF2": [-15.0, -10.1, -6.5], "r²SCAN+rVV10": [-15.9, -10.8, -7.2], "optB88-vdW": [-15.4, -10.4, -6.8], "RPBE": [-15.0, -10.0, -6.5], "range": [0.9, 0.8, 0.7], "range_without_RPBE": [0.9, 0.7, 0.7]}}, "from_the_gas": {"about": "Of an ideal gas that is trapped at every collision, and then either leaves or takes this step, on 15 sites a nm².", "collisions_per_site_and_s_at_10_Pa": [14000.0, 13000.0, 12000.0], "log10_chance_per_collision": {"rev-vdW-DF2": [-3.5, -3.0, -2.7], "r²SCAN+rVV10": [-3.6, -3.1, -2.7], "optB88-vdW": [-2.5, -2.2, -2.0], "RPBE": [-7.6, -6.4, -5.6], "range": [5.1, 4.2, 3.6], "range_without_RPBE": [1.1, 0.9, 0.7]}}}, "in_rev-vdW-DF2": {"apart": {"CH3F*": "F to 1 Al", "CH3*": "C to 1 Al", "F*": "F to 2 Al"}, "along_the_path": {"before": {"eV_against_the_top_on_the_structures_mesh": -0.46, "parting_C1–F5_Å": 1.44, "bonded": "F to 1 Al"}, "top": {"eV_against_the_top_on_the_structures_mesh": 0.0, "parting_C1–F5_Å": 1.84, "bonded": "F to 1 Al"}, "after": {"eV_against_the_top_on_the_structures_mesh": -2.4, "parting_C1–F5_Å": 3.22, "bonded": "C to 1 Al; F to 1 Al"}}, "at_the_top": {"bonds_to_the_slab_Å": {"F5–Al(s)": [1.83]}, "own_bonds_Å": {"C1–H2": 1.09, "C1–H3": 1.09, "C1–H4": 1.09}, "bader_charge_e": -0.46, "bader_charges_e": {"C1": 0.11, "H2": 0.07, "H3": 0.07, "H4": 0.06, "F5": -0.78}, "work_function_eV": {"clean": 4.01, "with_it": 3.8}, "moment_of_the_cell_μB": 0.39, "largest_move_of_a_slab_atom_Å": 0.16, "wavenumbers_cm-1": "510i 36 71 89 97 117 348 731 741 1039 1369 1371 3014 3178 3197", "structure_Å": "C1 0.00 0.00 2.89; H2 -0.92 -0.51 2.61; H3 0.07 0.43 3.89; H4 0.92 -0.33 2.41; F5 -0.27 1.58 1.99; Al(s) -0.31 1.62 0.15"}}, "notes": ["No barrier was sought between the gas and its adsorbed state."], "run_times": ["a search for a fragment's poses with the learned potential PET-MAD (89 atoms): 188 s on 16 vCPUs (AMD EPYC).", "a search for a step's saddles with the learned potential PET-MAD (89 atoms): 1,185 s on 16 vCPUs (AMD EPYC).", "rev-vdW-DF2 search for a saddle and its ends in our DFT code, with the learned potential PET-MAD choosing the steps, 3 runs (89 atoms): 853 to 1,387 s each on 16 vCPUs (AMD EPYC, Intel Xeon).", "rev-vdW-DF2 relaxation of a slab in our DFT code (84 atoms): 35 s on 16 vCPUs (AMD EPYC).", "rev-vdW-DF2 single point on a slab in our DFT code, with a search for lower electronic states, 4 runs (84 to 89 atoms): 18 to 307 s each on 16 vCPUs (AMD EPYC).", "r²SCAN+rVV10 single point on a slab in our DFT code, with a search for lower electronic states, 3 runs (84 to 89 atoms): 126 to 305 s each on 16 vCPUs (AMD EPYC).", "optB88-vdW single point on a slab in our DFT code, with a search for lower electronic states, 3 runs (84 to 89 atoms): 29 to 287 s each on 16 vCPUs (AMD EPYC, Intel Xeon).", "RPBE single point on a slab in our DFT code, with a search for lower electronic states, 3 runs (84 to 89 atoms): 28 to 285 s each on 16 vCPUs (AMD EPYC, Intel Xeon).", "searches for saddles and their ends with a learned potential, and not DFT (89 atoms): 34 s on one shared H100.", "rev-vdW-DF2 force constants of an adsorbate by finite differences in our DFT code, 2 runs (89 atoms): 638 to 1,076 s each on 16 vCPUs (AMD EPYC, Intel Xeon)."]}